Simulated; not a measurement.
{"formula": "Ba4TiSb4", "space_group": "P4_2/nmc", "property": "Bader charges", "method": {"name": "r²SCAN+rVV10, with Bader's analysis of the density", "program": "our DFT code", "known_error": "In our tests on over 100 crystals, our DFT code's and VASP's mean charges of an element differed by 0.01 e in the median, and by about 0.3 e at most, in perchlorates, where our DFT code's match a calculation with all the electrons."}, "notes": ["A Bader charge is not an oxidation state: in a salt it's usually smaller, and in an alloy it also counts how the atoms share the space.", "Our own script averages the atoms' charges, and gives any maximum of the density on a bond between two like atoms of a non-metal or metalloid to those atoms.", "The values leave out spin–orbit coupling.", "The remaining notes are on the crystal's structure and ground state.", "Without spin–orbit coupling, a narrow gap in r²SCAN+rVV10 of a compound of Sb, Te, Hg or Tl can be too wide as well as too narrow.", "With spin–orbit coupling a gap in r²SCAN+rVV10 is usually too narrow, so it needn't be nearer the real one than the gap without."], "values": {"mean_charges_e": {"Ba": 1.32, "Ti": 1.25, "Sb": -1.64}, "mean_basin_volumes_Å3": {"Ba": 31.6, "Ti": 13.1, "Sb": 55.5}}, "structure": {"origin_choice": 2, "cell": {"a": 9.975, "c": 7.267}, "sites": [["Ba", "8g", 0.25, 0.0228, 0.5653], ["Ti", "2a", 0.75, 0.25, 0.75], ["Sb", "8g", 0.25, 0.5249, 0.0484]], "relaxed_in": "r²SCAN+rVV10", "starting_structure": "a calculated one from the Alexandria database"}, "ground_state": {"method": "r²SCAN+rVV10", "program": "our DFT code", "energy_above_hull_meV_per_atom": 17, "magnetic_order": "none"}, "notes_on_the_results": {"notes": ["The remaining notes are on the crystal's structure and ground state.", "Another structure of this formula, one built by analogy with a form of Ba₄TiAs₄, in space group P-43n, lies 17 meV per atom below the crystal."]}, "run_times": {"this_property": ["Our DFT code, r²SCAN+rVV10 single point with Bader charges (18 atoms, 54 k-points): 56 s on 4 vCPUs (AMD EPYC)."]}}